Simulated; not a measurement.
{"formula": "C22H32N2NiO10", "space_group": "P1", "property": "refractive index and optical absorption", "method": {"name": "r²SCAN+rVV10 by independent particles, moved to HSE06's gap, without excitons, local fields, phonons or spin–orbit coupling", "program": "dft", "known_error": "We have no test on magnets, and in our tests on 54 other crystals with direct gaps over 1.2 eV, it missed the refractive index measured below the gap by 3% on average."}, "notes": ["In a magnet one shift for all transitions is crude, and those within an ion's own shell, which colour many such crystals, are missing.", "The onsets share the error of HSE06's gap. In our tests on 44 magnetic insulators of 3d metals, HSE06 missed the measured gap, mostly an edge of absorption, by 0.7 eV on average, and was usually too wide.", "Coordinates of k are in the reciprocal axes of the conventional cell.", "The remaining notes are on the crystal's structure and ground state.", "Without a U, the gap in r²SCAN+rVV10 of a compound with moments on an open d shell can be several times too narrow.", "r²SCAN+rVV10 can choose the wrong magnetic order, or give one to a crystal that really has none."], "caution": "Some of these results are doubtful; see the notes after them.", "values": {"refractive_index_at_long_wavelengths": 1.67, "electronic_permittivity": 2.78, "refractive_index_at_589_nm": 1.69, "refractive_index_at_589_nm_by_polarisation": {"at 26° from a": 1.6, "at 32° from b": 1.71, "at 35° from c": 1.76}, "birefringence_at_long_wavelengths": 0.144, "birefringence_at_589_nm": 0.158, "abbe_number": 39, "onset_of_direct_absorption_at_1_per_μm_eV": 4.57, "onset_above_band_gap_eV": 0.03, "onset_of_direct_absorption_at_10_per_μm_eV": 5.51, "direct_absorption_at_589_nm_per_μm": 0, "efficiency_of_an_ideal_solar_cell_0.5_μm_thick_by_direct_absorption_percent": 0.0}, "structure": {"cell": {"a": 7.312, "b": 7.047, "c": 11.145, "alpha": 75.88, "beta": 86.17, "gamma": 85.92}, "sites": [["N", "1a", -0.0059, -0.0057, 0], ["N", "1a", 0.2015, 0.1753, 0.2917], ["H", "1a", 0.0585, 0.4516, 0.2639], ["H", "1a", 0.059, 0.0586, 0.8059], ["H", "1a", 0.1387, 0.1066, 0.4857], ["H", "1a", 0.1792, 0.8001, 0.4018], ["H", "1a", 0.182, 0.7573, 0.9896], ["H", "1a", 0.2253, 0.577, 0.8296], ["H", "1a", 0.2619, 0.432, 0.3467], ["H", "1a", 0.2773, 0.4505, 0.1843], ["H", "1a", 0.3262, 0.7928, 0.629], ["H", "1a", 0.3552, 0.0397, 0.9133], ["H", "1a", 0.3865, 0.2669, 0.0203], ["H", "1a", 0.4179, 0.0379, 0.4086], ["H", "1a", 0.4543, 0.0778, 0.7029], ["H", "1a", 0.4864, 0.2065, 0.2739], ["H", "1a", 0.496, 0.6527, 0.4673], ["H", "1a", 0.4612, 0.7448, 0.0712], ["H", "1a", 0.5457, 0.548, 0.0397], ["H", "1a", 0.6225, 0.3612, 0.418], ["H", "1a", 0.6301, 0.78, 0.867], ["H", "1a", 0.6765, 0.6112, 0.2579], ["H", "1a", 0.7037, 0.4754, 0.8209], ["H", "1a", 0.7307, 0.9151, 0.0731], ["H", "1a", 0.7639, 0.4205, 0.2166], ["H", "1a", 0.7324, 0.0648, 0.9217], ["H", "1a", 0.8466, 1.027, 0.588], ["H", "1a", 0.8331, 0.8865, 0.298], ["H", "1a", 0.8507, 0.3064, 0.6657], ["H", "1a", 0.9481, 0.181, 0.3906], ["H", "1a", 0.9658, 0.7465, 0.927], ["H", "1a", 1.002, 0.4956, 0.4729], ["H", "1a", 0.9865, 0.2624, 0.8673], ["H", "1a", 0.9861, 0.6964, 0.0904], ["Ni", "1a", 0.1052, 0.0787, 0.1454], ["C", "1a", 0.0343, 0.7858, 1.0013], ["C", "1a", 0.0464, 0.8817, 0.4046], ["C", "1a", 0.0688, 0.1241, 0.8847], ["C", "1a", 0.0784, 0.0938, 0.4005], ["C", "1a", 0.1995, 0.3908, 0.2705], ["C", "1a", 0.2642, 0.1733, 0.8958], ["C", "1a", 0.2944, 0.5152, 0.7578], ["C", "1a", 0.3297, 0.313, 0.7782], ["C", "1a", 0.3511, 0.6351, 0.6447], ["C", "1a", 0.3913, 0.0911, 0.3103], ["C", "1a", 0.4197, 0.2338, 0.6864], ["C", "1a", 0.4426, 0.5578, 0.5524], ["C", "1a", 0.446, 0.9306, 0.2443], ["C", "1a", 0.4791, 0.3552, 0.5741], ["C", "1a", 0.7525, 0.2144, 0.0663], ["C", "1a", 0.7706, 0.7611, 0.7135], ["C", "1a", 0.7729, 0.5577, 0.7371], ["C", "1a", 0.7951, 0.0397, 0.011], ["C", "1a", 0.8538, 0.8689, 0.6038], ["C", "1a", 0.854, 0.4643, 0.649], ["C", "1a", 0.939, 0.7737, 0.5177], ["C", "1a", 0.9368, 0.5699, 0.5401], ["O", "1a", 0.2575, 0.257, 0.0016], ["O", "1a", 0.3356, 0.8906, 0.1718], ["O", "1a", 0.5171, 0.6875, 0.0051], ["O", "1a", 0.5759, 0.2674, 0.4936], ["O", "1a", 0.6022, 0.8479, 0.2636], ["O", "1a", 0.5948, 0.2973, 0.0566], ["O", "1a", 0.6902, 0.8635, 0.7927], ["O", "1a", 0.7208, 0.4744, 0.287], ["O", "1a", 0.8771, 0.2667, 0.1233], ["O", "1a", 0.9678, 0.8765, 0.2893]], "relaxed_in": "r²SCAN+rVV10", "starting_structure": "a measured one from the Crystallography Open Database"}, "ground_state": {"method": "r²SCAN+rVV10", "program": "dft", "energy_above_hull_meV_per_atom": 144, "magnetic_order": "ferromagnetic", "kind_of_order_is_decided_in_this_method": false}, "notes_on_the_results": {"notes": ["Every transition is moved up by 1.54 eV, which makes the least direct gap 4.55 eV, as in HSE06. That is also its band gap, to within 0.02 eV.", "The transition across r²SCAN+rVV10's least direct gap, at the zone-boundary point k = (0.5, 0, 0), is weak: its Kane energy 2|p|²/m is 0.06 eV, as a mean over polarisations. The first transition at that point whose mean Kane energy is 1 eV or more lies 1.20 eV higher.", "Some polarisation reaches 1 per μm at 4.55 eV, but from 4.93 to 5.35 eV none does, and only at 5.52 eV do they all. The first polarisation lies at 52° from c and the last at 14° from a, 89° apart. In between, the strongest absorption falls back to 0.01 per μm, at 5.19 eV.", "Up to 12 eV, the mean ε₂, smoothed by 0.1 eV, has peaks of 3.2 at 6.6 eV, 2.3 at 7.3 eV and 1.3 at 8.6 eV.", "A weaker band lies below the main absorption, and the onset at 1 per μm may be either's.", "The remaining notes are on the crystal's structure and ground state.", "Its volume ends 6% smaller than in the measured structure from which it began. The calculation leaves out thermal and zero-point expansion.", "The magnetic order is undecided, since the lowest states are too close to rank with confidence. The spins lie 7.0 Å or more apart and hardly couple, so they would be paramagnetic at all but the lowest temperatures.", "The gap depends on the order: in r²SCAN+rVV10 and on the same k-points, another state, with opposed spins and no net moment, has a gap that is 0.06 eV wider."]}, "run_times": {"this_property": ["HSE06 single point with band energies (67 atoms, 18 k-points, bands at 6 k-points, spin-polarised): 63 s on 32 vCPUs (AMD EPYC).", "r²SCAN+rVV10 single point with independent-particle optics (67 atoms, 90 k-points, 45-point k-mesh for the optics, 256 bands, k·p interpolation between the k-points, spin-polarised): 7.0 min on 16 vCPUs (Intel Xeon).", "r²SCAN+rVV10 single point with independent-particle optics (67 atoms, 90 k-points, 1 k-point for the optics, 95 empty bands, spin-polarised): 7.3 min on 16 vCPUs (Intel Xeon).", "Together these used 4.4 vCPU-hours."]}}